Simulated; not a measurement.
{"formula": "La6PdAg5", "space_group": "Cmmm", "property": "optical response and colour of a metal", "method": {"name": "r²SCAN", "program": "dft", "known_error": "In our tests on 21 metals, its reflectance near 633 nm missed the measured one by 4 percentage points in the median, but by 19 to 28 in copper, TiN and AuAl₂, and in an earlier test by 38 in VN."}, "notes": ["The spectrum is that of independent particles, without local fields or spin–orbit coupling. The free electrons' damping isn't calculated, but taken as 0.1 eV. The transitions between bands are smeared by 0.1 eV, and their lifetimes, which would smooth peaks and dips, are left out.", "A reflectance is a flat surface's at normal incidence, and the colour is that of its mirror reflection in daylight. They and ε are means over polarisations. The film is free-standing and has that mean ε, and the sunlight is AM1.5G. The sphere is far smaller than the wavelength, and a value for a range is a mean over photon energy. The dip is the lowest clear local minimum from 390 to 750 nm, and its place is only rough.", "r²SCAN puts the filled d bands of Ag too high, so any transitions from them begin too low, in a true metal by some tenths of an eV. r²SCAN misplaces the f levels of La, so the transitions from or to them are unreliable.", "The lowest plasmon is taken as the first energy at which ε₁ rises through zero with an ε₂ under 2, or under 5 if that zero is sharp. The strongest peak of energy loss can lie far higher. Over 8 eV ε₁ often grazes zero, so the plasmon can be many eV wide, and another zero could have counted. Its energy hasn't been tested against measurement."], "values": {"unscreened_plasma_energy_of_free_electrons_eV": 4.3, "least_unscreened_plasma_energy_over_polarisations_eV": 4.03, "polarisation_of_plasmon_and_onset": "along a", "lowest_plasmon_eV": 10.54, "interband_onset_eV": null, "reflectance_percent": {"450 nm": 47, "550 nm": 51, "633 nm": 47, "650 nm": 50}, "permittivity_at_633_nm": {"ε1": -1.9, "ε2": 11}, "dip_in_reflectance": {"wavelength_nm": 600, "reflectance_percent": 44}, "interband_ε2": {"0.5 eV": 42, "0.75 eV": 26, "1 eV": 20, "1.25 eV": 17, "1.5 eV": 14, "2 eV": 10, "3 eV": 7.4, "5 eV": 5.4}, "plasmonic_quality_−ε1/ε2_at_633_nm": 0.17, "colour_CIELAB": {"L*": 75, "a*": -7, "b*": 2, "C*": 7}, "sunlight_absorbed_by_an_opaque_piece_percent": 42, "daylight_through_a_10_nm_film_percent": 33, "width_of_hyperbolic_range_eV": 0.0, "absorption_of_a_small_sphere_in_water_um2_per_um3": {"400 to 700 nm": 26, "700 to 1350 nm": 8.3}, "mean_interband_ε2_from_800_to_2500_nm": 22}, "structure": {"cell": {"a": 5.35, "b": 16.097, "c": 7.591}, "sites": [["La", "4k", 0, 0, 0.2391], ["La", "8n", 0, 0.3398, 0.2463], ["Pd", "2b", 0.5, 0, 0], ["Ag", "2c", 0.5, 0, 0.5], ["Ag", "4i", 0, 0.1768, 0], ["Ag", "4j", 0, 0.17, 0.5]], "relaxed_in": "r²SCAN", "starting_structure": "a calculated one from the Alexandria database"}, "ground_state": {"method": "r²SCAN", "program": "dft", "energy_above_hull_meV_per_atom": 21, "magnetic_order": "none"}, "notes_on_the_results": {"notes": ["The free electrons' plasma energy is 4.30 eV (4.6 along a, 4.3 along b and 4.0 along c). The plasmon is given for light polarised along a, where the crystal conducts best. That polarisation's ε₁ first rises through zero at 2.05 eV, but with an ε₂ of 11 that is too damped to count as a plasmon. The lowest zero that is sharp, or has little loss, is the plasmon at 10.54 eV.", "Up to 8 eV, the mean ε₂ of the transitions between bands has local peaks of 15 at 2.2 eV and 7.2 at 5.6 eV. For light polarised along a, the ε₂ of the transitions between bands is already over 1 at 0.3 eV, the lowest energy that is looked at, so no onset is given. A clear window, in which it stays under 1 just above the plasmon, is looked for only where the plasmon lies under 5 eV.", "Between 0.5 and 5 eV, a small sphere of it in water absorbs with its most prominent peak at 2.00 eV, where its cross-section for each volume is 19 μm² per μm³ and ε is −1.1 + 11i for the polarisation that absorbs most. By 5 eV that cross-section has risen further, to 71. The sphere's plasmon needs ε₁ near −3.5 and a small ε₂.", "From 4.95 eV to 5.09 eV, ε₁ is negative for one polarisation and positive for another, and that is the widest of several such stretches. But to count as hyperbolic it has to be larger in size than ε₂ in both, and no such range is 0.05 eV wide. Within that stretch it comes nearest at 5.06 eV, where ε is −0.13 + 5.2i along a, 0.05 + 5.3i along b and 0.11 + 5.5i along c."]}, "run_times": {"this_property": ["r²SCAN single point with independent-particle optics (12 atoms, 192 k-points, 96-point k-mesh for the optics, 259 bands, k·p interpolation between the k-points): 3.9 min on 4 vCPUs (AMD EPYC)."]}}